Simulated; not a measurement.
{"formula": "K2NaFeO3", "space_group": "Cmme", "property": "effective masses", "method": {"name": "r²SCAN+U without spin–orbit coupling or phonons, as the bare bands' conductivity masses, averaged over each edge's carriers at 300 K", "program": "The DFT code and BoltzTraP2 26.3.1"}, "notes": ["A carrier's mass is the harmonic mean over directions.", "The distance to the next band is the least at one k-point, among the states within 0.1 eV of the edge.", "The moments are held in their order, which a real crystal may have lost at 300 K. Another order, even of nearly the same energy, can halve or double a heavy mass.", "These masses can depend strongly on the U, and with the same U two codes differed by a quarter in one of our tests. Real carriers in such a crystal may hop as small polarons, which are left out.", "The remaining notes are on the crystal's structure and ground state.", "In our tests on oxides, the gap in r²SCAN with a U missed measured ones by 0.5 eV on average, and was about as often too wide as too narrow.", "r²SCAN+U can choose the wrong magnetic order, or give one to a crystal that really has none."], "caution": "Some of these results are doubtful; see the notes after them.", "values": {"electron_mass_mₑ": 0.62, "electron_masses_by_direction_mₑ": {"along a": 0.51, "along c": 0.67, "along b": 0.73}, "electron_density_of_states_mass_mₑ": 0.6, "effective_density_of_conduction_states_at_300_K_per_cm3": 1.2e+19, "distance_to_the_next_conduction_band_of_its_spin_eV": 0.27, "hole_mass_mₑ": 16, "hole_masses_by_direction_mₑ": {"along b": 11, "along a": 14, "along c": 32}, "hole_density_of_states_mass_mₑ": 13, "effective_density_of_valence_states_at_300_K_per_cm3": 1.2e+21, "distance_to_the_next_valence_band_of_its_spin_eV": 0.0}, "structure": {"cell": {"a": 6.209, "b": 10.982, "c": 6.671}, "sites": [["K", "4a", 0.25, 0, 0], ["K", "4g", 0, 0.25, 0.3433], ["Na", "4b", 0.25, 0, 0.5], ["Fe", "4g", 0, 0.25, 0.8342], ["O", "4e", 0.25, 0.25, 0], ["O", "8m", 0, 0.1063, 0.6862]], "relaxed_in": "r²SCAN+U (U = 2.5 eV on Fe)", "starting_structure": "a calculated one from the Materials Project"}, "ground_state": {"method": "r²SCAN+U", "program": "dft", "energy_above_hull_meV_per_atom": 0, "magnetic_order": "antiferromagnetic"}, "notes_on_the_results": {"notes": ["The magnetic cell is twice as large as the crystal's primitive cell. That folds the bands, so the next band can be the same one, brought from another wavevector."], "on_the_method": {"known_error": "We have no test on magnets or on bands as narrow as its holes', whose masses depend strongly on the functional and the U, and whose real carriers often hop as small polarons."}}, "run_times": {"this_property": ["r²SCAN+U single point with band energies, 6 runs (28 atoms, 96 k-points, spin-polarised): from 14 s (bands at 1 k-point) to 74 s (bands at 320 k-points) on 16 vCPUs (AMD EPYC), summing to 3.8 min.", "BoltzTraP2, band interpolation and Boltzmann transport (28 atoms, 16 bands, 179 irreducible k-points): 5 s on 4 vCPUs (AMD EPYC).", "Together these used 61 vCPU-minutes."]}}